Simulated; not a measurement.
{"formula": "Na2Cu2Si4O11·2H2O", "space_group": "P-1", "property": "electric field gradients and quadrupole couplings", "method": {"name": "r²SCAN+U (U = 3 eV on Cu)", "program": "dft", "known_error": "In our tests on 74 crystals, none a known magnet or with a U, 83 quadrupole couplings lay typically 10% from the measured ones, but small ones can be far off, and in four salts with nearly degenerate d orbitals Fe's Mössbauer splittings were mostly 1.6 to 3 times too large."}, "notes": ["The gradients are for atoms at rest. Vzz is the tensor's principal value of largest size. A coupling is the size of eQVzz/h, for the isotope's tabulated quadrupole moment Q (Stone, IAEA, INDC(NDS)-0833, 2021). A site's number counts its element's sites in the structure's order.", "The gradients are those of the magnetic state, whose order, uneven filling of the orbitals or slight distortion can give a site a gradient or an asymmetry that the structure's symmetry forbids. Where it makes a site's atoms differ, the largest is given. An NQR line leaves out the hyperfine field of that order, which would split it.", "Our tests had no ²H. Where water or a CH₃, NH₃ or NH₄ group turns, a measured coupling is an average, and can be far smaller.", "The remaining notes are on the crystal's structure and ground state.", "In our tests on ten oxides and oxychlorides of divalent Cu, the gap in r²SCAN with a U missed measured ones by 0.4 eV on average, and was from 1.0 too narrow to 0.4 too wide.", "r²SCAN+U can choose the wrong magnetic order, or give one to a crystal that really has none."], "caution": "Some of these results are doubtful; see the notes after them.", "structure": {"cell": {"a": 5.219, "b": 6.398, "c": 8.512, "alpha": 100.83, "beta": 94.42, "gamma": 102.6}, "sites": [["Na", "2i", 0.1423, 0.6386, 0.2993], ["Cu", "2i", 0.2945, 0.1118, 0.5677], ["H", "2i", 0.347, 0.7583, 0.0065], ["H", "2i", 0.4107, 0.2863, 0.9049], ["Si", "2i", 0.0367, 0.1216, 0.188], ["Si", "2i", 0.3832, 0.6608, 0.6692], ["O", "1a", 0, 0, 0], ["O", "2i", 0.0019, 0.0415, 0.6911], ["O", "2i", 0.1804, 0.726, 0.8025], ["O", "2i", 0.2635, 0.4099, 0.5891], ["O", "2i", 0.3262, 0.2952, 0.2247], ["O", "2i", 0.3913, 0.8264, 0.5455], ["O", "2i", 0.4211, 0.7469, 0.1124]], "relaxed_in": "r²SCAN+U (U = 3 eV on Cu)", "starting_structure": "a measured one from the Crystallography Open Database"}, "values": {"sites": {"Na": {"Vzz_1e21_V_per_m2": 0.86, "asymmetry": 0.97, "isotope": "23Na", "quadrupole_coupling_size_MHz": 2.16, "highest_NQR_line_MHz": 1.24}, "Cu": {"Vzz_1e21_V_per_m2": -14.6, "asymmetry": 0.07, "Vzz_axis": "at 88° to its shortest bond (to O)", "isotope": "63Cu", "quadrupole_coupling_size_MHz": 77.4, "highest_NQR_line_MHz": 38.7}, "H1": {"Vzz_1e21_V_per_m2": 3.67, "asymmetry": 0.15, "isotope": "2H", "quadrupole_coupling_size_MHz": 0.254, "highest_NQR_line_MHz": 0.2}, "H2": {"Vzz_1e21_V_per_m2": 4.42, "asymmetry": 0.11, "isotope": "2H", "quadrupole_coupling_size_MHz": 0.306, "highest_NQR_line_MHz": 0.237}, "Si1": {"Vzz_1e21_V_per_m2": -2.82, "asymmetry": 0.25}, "Si2": {"Vzz_1e21_V_per_m2": -3.59, "asymmetry": 0.55}, "O1": {"Vzz_1e21_V_per_m2": 9.8, "asymmetry": 0.07, "isotope": "17O", "quadrupole_coupling_size_MHz": 6.07, "highest_NQR_line_MHz": 1.82}, "O2": {"Vzz_1e21_V_per_m2": 6.12, "asymmetry": 0.35, "isotope": "17O", "quadrupole_coupling_size_MHz": 3.79, "highest_NQR_line_MHz": 1.11}, "O3": {"Vzz_1e21_V_per_m2": 7.67, "asymmetry": 0.43, "isotope": "17O", "quadrupole_coupling_size_MHz": 4.74, "highest_NQR_line_MHz": 1.38}, "O4": {"Vzz_1e21_V_per_m2": 7.41, "asymmetry": 0.41, "isotope": "17O", "quadrupole_coupling_size_MHz": 4.59, "highest_NQR_line_MHz": 1.34}, "O5": {"Vzz_1e21_V_per_m2": 8.71, "asymmetry": 0.23, "isotope": "17O", "quadrupole_coupling_size_MHz": 5.39, "highest_NQR_line_MHz": 1.6}, "O6": {"Vzz_1e21_V_per_m2": -6.1, "asymmetry": 0.54, "isotope": "17O", "quadrupole_coupling_size_MHz": 3.78, "highest_NQR_line_MHz": 1.08}, "O7": {"Vzz_1e21_V_per_m2": -15.2, "asymmetry": 0.79, "isotope": "17O", "quadrupole_coupling_size_MHz": 9.43, "highest_NQR_line_MHz": 2.58}}}, "ground_state": {"method": "r²SCAN+U", "program": "dft", "energy_above_hull_meV_per_atom": 9, "magnetic_order": "antiferromagnetic"}, "notes_on_the_results": {"notes": ["By Löwdin's projections, Cu's d orbitals hold 9.23 electrons, and dxy + dx²−y² − (dxz + dyz)/2 − dz² is −0.69, with z along the axis of Vzz. These counts move charge from anions to cations, so they compare only between sites with like neighbours, and to about 0.03 electron. A positive imbalance makes Vzz more positive, but uneven p orbitals, which aren't counted, often outweigh it.", "Where the asymmetry is near 1, Vzz's sign and axis say little.", "The remaining notes are on the crystal's structure and ground state.", "The electrons with a U may settle in several states, and this is the lowest that a search found in this cell."]}, "run_times": {"this_property": ["r²SCAN+U single point with electric field gradients (25 atoms, 140 k-points, spin-polarised): 72 s on 16 vCPUs (AMD EPYC).", "r²SCAN+U single point (25 atoms, 140 k-points, spin-polarised): 84 s on 16 vCPUs (AMD EPYC).", "Together these used 42 vCPU-minutes."]}}